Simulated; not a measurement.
{"formula": "LaRuSn3", "space_group": "I4mm", "property": "orbital make-up of the electronic states", "method": {"name": "r²SCAN, with Löwdin's projections of the states", "program": "our DFT code", "known_error": "In our tests on 61 crystals, our DFT code and VASP agreed within 0.05 eV on a centre and 1 point on a share nine times in ten, but another choice of orbitals often changes a share by 10 to 60% of itself, and typically moves a centre by 0.1 eV, or by 0.3 for an early metal's d and 0.7 for a metal's p."}, "notes": ["Our DFT code projects the states on free atoms' orbitals, made orthogonal by Löwdin's method, and our own script averages over energy, so counts and shares are approximate.", "A shell's centre is the mean energy of the middle 80% of its filled states, over all its element's atoms, and its marks are the means around their 10% and 90% points. Its count includes its share of the bonds, so a formally empty shell has one too.", "Energies are from the Fermi level, and states are counted down to −12 eV, or −17 for La 5d, Sn 5s and Sn 5p. A shell may have gaps between its marks, so its centre is a mean and needn't be a level. Weight in a distant band can pull a mark far out, and the centre too.", "Densities of states are of both spins, and are converged to about 5%, except beside narrow peaks and in dips. Those at the Fermi level are averaged over about 0.1 eV, so beside a steep edge they take in its tail.", "The rest of the states lies in shells that aren't named, such as most elements' outer s, or in no orbital, as between the atoms. Most metals' empty p shells aren't projected on, so their neighbours' counts and shares take in part of that weight.", "The d shell of La is wide enough to take in part of the neighbours' states, so its weight in the filled states and at the Fermi level can be too high.", "The f shell of La is empty in the free atom, so its count is mixed in from other states, and its weight in the filled states and at the Fermi level depends much on the projection.", "These states are calculated without spin–orbit coupling, which would split Sn 5p."], "caution": "The crystal's structure or ground state is in some doubt; see the notes after the results.", "structure": {"cell": {"a": 4.769, "c": 11.064}, "sites": [["La", "2a", 0, 0, 0], ["Ru", "2a", 0, 0, 0.3325], ["Sn", "2a", 0, 0, 0.5596], ["Sn", "4b", 0, 0.5, 0.2405]], "relaxed_in": "r²SCAN", "starting_structure": "a calculated one from the Alexandria database"}, "values": {"filled_shells": {"La 5d": {"electrons_per_atom": 2.1, "centre_eV": -2.26, "lower_mark_eV": -7.1, "upper_mark_eV": -0.5}, "La 4f": {"electrons_per_atom": 0.2, "centre_eV": -1.34, "lower_mark_eV": -4.5, "upper_mark_eV": -0.2}, "Ru 4d": {"electrons_per_atom": 7.6, "centre_eV": -2.08, "lower_mark_eV": -4.0, "upper_mark_eV": -0.7}, "Sn 5s": {"electrons_per_atom": 1.4, "centre_eV": -7.41, "lower_mark_eV": -9.7, "upper_mark_eV": -3.6}, "Sn 5p": {"electrons_per_atom": 2.5, "centre_eV": -2.89, "lower_mark_eV": -6.8, "upper_mark_eV": -0.8}}, "states_at_the_fermi_level_per_eV_per_atom": 0.4, "mean_states_per_eV_per_atom_in_ranges_from_the_fermi_level": {"−1.5 to 0 eV": 0.7, "−0.3 to 0 eV": 0.42, "0 to 0.3 eV": 0.4, "0 to 1.5 eV": 0.48}, "shares_at_the_fermi_level_percent": {"Ru 4d": 33, "Sn 5p": 33, "La 5d": 15, "Sn 5s": 8, "La 4f": 5, "the rest": 5}, "states_at_the_fermi_level_per_eV_per_atom_of_its_element": {"La 5d": 0.3, "La 4f": 0.11, "Ru 4d": 0.66, "Sn 5s": 0.055, "Sn 5p": 0.22}}, "ground_state": {"method": "r²SCAN", "program": "our DFT code", "energy_above_hull_meV_per_atom": 42, "magnetic_order": "none"}, "notes_on_the_results": {"notes": ["Within 1.5 eV of the Fermi level the density of states, per eV and atom and averaged over about 0.1 eV, is highest (1.26) at the upper end of that range. Within 1.5 eV of the Fermi level it is lowest (0.34) at +0.45 eV.", "The remaining notes are on the crystal's structure and ground state.", "The crystal lies 42 meV per atom above another structure of this formula, a measured one (COD 1523524) in space group Pm-3n."]}, "run_times": {"this_property": ["Our DFT code, r²SCAN single point with density of states (5 atoms, 8×8×8 k-mesh, 15×15×15 k-mesh for the density of states): 44 s on 4 vCPUs (AMD EPYC)."]}}